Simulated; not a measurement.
{"formula": "Na2TiGeO5", "space_group": "P4/nmm", "property": "Bader charges", "method": {"name": "r²SCAN, with Bader's analysis of the density", "program": "our DFT code", "known_error": "In our tests on over 100 crystals, our DFT code's and VASP's mean charges of an element differed by 0.01 e in the median, and by about 0.3 e at most, in perchlorates, where our DFT code's match a calculation with all the electrons."}, "notes": ["Sites are numbered by element in the order of the structure's list, and are given only where an element's atoms differ by 0.05 e or more.", "A Bader charge is not an oxidation state: in a salt it's usually smaller, and in an alloy it also counts how the atoms share the space.", "Our own script averages the atoms' charges, and gives any maximum of the density on a bond between two like atoms of a non-metal or metalloid to those atoms.", "The remaining notes are on the crystal's structure and ground state.", "In a wide-gap oxide of Ti, V, Nb, Ta, Mo or W, the gap in r²SCAN is typically 0 to 15% below the measured edge of absorption, by our tests."], "values": {"mean_charges_e": {"Na": 0.88, "Ti": 2.28, "Ge": 2.47, "O": -1.3}, "charges_of_unlike_sites_e": {"O1": -1.16, "O2": -1.34}, "mean_basin_volumes_Å3": {"Na": 8.2, "Ti": 7.8, "Ge": 7.8, "O": 16.3}}, "structure": {"origin_choice": 2, "cell": {"a": 6.643, "c": 5.139}, "sites": [["Na", "4d", 0, 0, 0], ["Ti", "2c", 0.25, 0.25, 0.4272], ["Ge", "2b", 0.75, 0.25, 0.5], ["O", "2c", 0.25, 0.25, 0.7591], ["O", "8i", 0.25, 0.534, 0.3047]], "relaxed_in": "r²SCAN", "starting_structure": "a measured one from the Crystallography Open Database"}, "ground_state": {"method": "r²SCAN", "program": "our DFT code", "energy_above_hull_meV_per_atom": 0, "magnetic_order": "none"}, "run_times": {"this_property": ["Our DFT code, r²SCAN single point with Bader charges (18 atoms, 160 k-points): 15 s on 4 vCPUs (AMD EPYC)."]}}